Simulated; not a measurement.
{"defect": "a vacancy of O", "place": "7.5 Å from the electrode's outer plane at interface 1, in the amorphous SiO₂", "stack": "amorphous SiO₂ between W(110) electrodes with 1.8 more O per nm²", "series": ["A vacancy of O, in a stack of amorphous SiO₂ between W(110) electrodes with 1.8 more O per nm², by its depth"], "model": "The clean cell has 210 atoms and an area of 114 Å², with sides of 10.4 and 11.0 Å. It repeats the electrode and the oxide with no vacuum, so it's a shorted capacitor with two interfaces, whose outer planes of metal are 19.6 Å apart. The electrode is 5 atomic planes of bcc W(110). It has r²SCAN's lattice. The oxide has 2 O atoms beyond its formula for each interface. The learned potential PET-MAD melted the oxide and cooled it over 19 ps to its bulk's density, with springs that kept the electrode whole, the silica fully bonded and the layers from mixing. r²SCAN took the lowest of 2 such stacks, tried 28 local disturbances on it (none of the last round lowered it by over 0.06 eV), and relaxed its atoms and period. It is one model, and a real interface has many structures. A barrier comes from a straight line through the oxide's inner potentials, extended towards the metal, though in a glass they can bend. ", "method": "Plane-wave PAW DFT, with waves that fade out about a cutoff of 510 eV and end at 561, a shifted 2×2×1 k-mesh and 0.2 eV of Gaussian smearing, extrapolated to none. The meta-GGA r²SCAN and the screened hybrid HSE06 each relaxed all the atoms, and the meta-GGA LAK is a single point on r²SCAN's structures. Each functional's last run had a search for lower electronic states, and a free spin unless a note says otherwise. A hybrid gives the oxide the widest gap of these, and is the least suited to the metal. The learned potential PET-MAD relaxed 15 starts at this site. r²SCAN relaxed 4 of the resulting forms and the unrelaxed site, and then the lowest with its ions moved as for a higher and a lower charge. HSE06 began from r²SCAN's lowest, from any near rival of another charge, from the unrelaxed site, and with those moves if a level lay near the Fermi level. Before r²SCAN's lowest form was chosen, another learned potential relaxed 64 distortions of the best so far, which gave no new form to try. The lattice is the clean stack's. Every formation energy includes r²SCAN's step to a 4×4×1 mesh, which is +0.02 eV. The oxide's band edges are its bulk's in the same functional, lined up by the potential at its inner atoms. A glass's lie in the tails of its bands. The cell is neutral, so any charge on the defect comes from the electrodes, whose Fermi level sets it. Every value is for this cell's 8.8 × 10¹³ defects per cm², with no correction to a lone defect. Inside the oxide that density favours smaller charges, lowers a positive defect's levels and raises a negative one's. No value has vibrations or temperature.", "known_errors": "Against 10 measured barriers for electrons, in stacks with stoichiometric interfaces, HSE06 was 1.34 eV off on average (42% of their size), mostly too low. That failed our check, as it did no better between like cases than predicting no change. Against 8 measured barriers for electrons, in stacks with oxidised interfaces, HSE06 was 0.80 eV off on average (25% of their size), mostly too low. That failed our check, as it did no better between like cases than predicting no change. A defect's shift of the barrier had the measured sign in 9 of 9 cases in HSE06, as a median over sites, though 7 of those medians were under 0.1 eV. No formation energy or size of a shift was checked. Where this model's barriers differ from a real gate's, a defect inside the oxide can take another charge there, and its energy differs by about its charge times that. In r²SCAN, doubling the cell's area (at one k-point) lowered the formation energies of charged defects inside the oxide by 0.07 to 0.21 eV in HfO₂ (four cases, averaging 3.5% of their mean size) and by 0.4 to 0.5 eV in SiO₂ (three, 23%). It moved two in amorphous Al₂O₃ by −0.1 and +0.7 eV, the second of which had rebuilt the small cell's glass, and two at an interface by up to 0.06 eV. A harder search, from other random starts, agreed within 0.02 eV in 22 of 23 sampled cases, and lowered one O vacancy in a glass by 1.4 eV (23%). Both used only PET-MAD. Further starts from another learned potential lowered 5 of 50 cases by over 0.1 eV, by a median of 0.4 eV (19%) and up to 4.8, and the method says whether this case had those. No search annealed, so a lower form can still be missed, above all in a glass.", "notes": ["In HSE06 and r²SCAN the bonding also changed over 5 Å from the defect (W71–O155), which is particular to this model, and the bands' shifts include that dipole. Atoms there moved by up to 0.8 Å, so in another cell the energy could differ by half an eV or more."], "conventions": "A formation energy exchanges atoms with O₂ molecules. Edges and peaks count from the Fermi level, and the near atoms' places from the defect, with z rising through the oxide from interface 1 to 2. The barrier runs from the Fermi level to the oxide's conduction edge, and HSE06's is for its own relaxed stack. The bands' shift fades towards a far electrode because the two are shorted. A peak is one in the density of Kohn–Sham states on the oxide's atoms near the defect, between −5 and +2.8 eV, and isn't a charge transition level. An orbital of both spins that lay wholly on those atoms would count as two states. The defect's charge state counts from the clean site, and is inferred from the count of electrons, the spin and the electrode's gain of Bader electrons, where those agree. Other charge states are given if they were found within 0.7 eV in r²SCAN, or 0.35 in HSE06. The electrode's gain is a tenth to four fifths of the charge, since the oxide's polarisation offsets part of it, and its outer layer can take part. The energy of moving this site's O atom elsewhere is the vacancy's formation energy plus that of the O in its new place, in a separate cell with r²SCAN's structure, so the two don't interact. A negative scavenging energy means that the electrode's interior would take it. An O that is added at the interface often takes another's site and pushes that one along it or into the oxide, so its energy depends on this model's structure.", "the_site_in_the_clean_stack_in_r²SCAN": [{"atom": "O175", "bonds_angstrom": ["Si 1.61", "Si 1.61"], "bader_charge": -1.68}], "formation_energy_eV": {"HSE06": 5.56, "LAK": 5.66, "r²SCAN": 5.7}, "inferred_charge_state": {"HSE06": "0", "LAK": "0", "r²SCAN": "0"}, "scavenging_energies_eV": {"between the electrode's inner atoms": {"HSE06": 6.42, "LAK": 6.37, "r²SCAN": 6.11}}, "moving_its_O_to_the_nearer_interface_eV": {"HSE06": 1.54, "LAK": 1.54, "r²SCAN": 1.46}, "electron_barrier_of_the_clean_interface_eV": {"HSE06": 2.77, "LAK": 2.27, "r²SCAN": 2.51}, "agreement_of_the_functionals": {"formation_energy": "the same sign in all, with a spread of 0.14 eV, or 2% of its mean size"}, "relaxed_structure": {"HSE06": {"bonds_angstrom": {"Si135": {"O99": 1.62, "O93": 1.62, "O208": 1.62, "Si150": 2.43}, "Si150": {"O136": 1.63, "O177": 1.63, "O124": 1.65, "Si135": 2.43}}, "distances_across_the_vacancy_angstrom": {"Si135–Si150": {"now": 2.43, "clean": 3.13}}, "new_bonds_between_host_atoms_angstrom": {"Si135–Si150": 2.43}, "broken_bonds_angstrom": {"W66–O191": 3.08, "W71–O155": 3.38}, "largest_move_of_a_host_atom_angstrom": {"within 5 Å": 0.67, "beyond": 0.83}, "near_atoms_angstrom": {"Si135": [-0.41, -0.24, -1.06], "Si150": [0.01, -0.2, 1.34], "O93": [0.12, 1.05, -1.88], "O99": [-2.02, -0.18, -1.09], "O136": [1.05, 0.86, 2.0], "O208": [-0.03, -1.56, -1.93], "O124": [-1.47, 0.1, 2.0], "O177": [0.66, -1.62, 1.78], "Si115": [1.36, 2.43, 1.96], "O158": [-0.04, 3.19, 1.67], "O85": [2.33, 2.68, 0.74], "Si101": [-0.25, 1.98, -3.16], "Si187": [-3.37, -1.06, -1.23], "Si161": [-2.7, 1.09, 2.43], "Si163": [0.76, -2.71, -2.7], "O190": [-3.3, -2.3, -0.23], "O97": [-3.59, 1.48, 1.15]}}, "r²SCAN": {"bonds_angstrom": {"Si135": {"O99": 1.62, "O93": 1.62, "O208": 1.62, "Si150": 2.42}, "Si150": {"O136": 1.63, "O177": 1.63, "O124": 1.65, "Si135": 2.42}}, "distances_across_the_vacancy_angstrom": {"Si135–Si150": {"now": 2.42, "clean": 3.13}}, "new_bonds_between_host_atoms_angstrom": {"Si135–Si150": 2.42}, "broken_bonds_angstrom": {"W66–O191": 3.06, "W71–O155": 3.37}, "largest_move_of_a_host_atom_angstrom": {"within 5 Å": 0.68, "beyond": 0.83}}}, "electrons": {"HSE06": {"oxide_edges_nearest_the_defect_in_the_clean_stack_eV": {"valence": -4.67, "conduction": 2.8}, "those_edges_as_the_layer_of_defects_shifts_them_eV": {"valence": -4.58, "conduction": 2.89}, "peaks_that_it_adds_in_that_gap": [{"eV": -3.94, "state": "filled", "states_on_the_near_atoms": 1.8, "mostly_on": ["Si135", "Si150", "O99"]}], "bader_electrons_gained_by_the_electrode": 0.15, "bader_charges": {"Si135": 2.52, "Si150": 2.53}, "their_changes_from_the_clean_stack": {"Si135": -0.83, "Si150": -0.81}, "spin_on_the_near_atoms_muB": 0.0, "shift_of_the_oxide's_bands_eV_by_distance_from_that_interface": {"4 Å": 0.09, "7 Å": 0.09, "10 Å": 0.07, "13 Å": 0.02, "16 Å": 0.01}}, "LAK": {"oxide_edges_nearest_the_defect_in_the_clean_stack_eV": {"valence": -3.93, "conduction": 2.29}, "those_edges_as_the_layer_of_defects_shifts_them_eV": {"valence": -3.85, "conduction": 2.37}, "peaks_that_it_adds_in_that_gap": [{"eV": -3.49, "state": "filled", "states_on_the_near_atoms": 1.7, "mostly_on": ["Si135", "Si150", "O99"]}], "bader_electrons_gained_by_the_electrode": 0.14, "bader_charges": {"Si135": 2.54, "Si150": 2.56}, "their_changes_from_the_clean_stack": {"Si135": -0.86, "Si150": -0.83}, "spin_on_the_near_atoms_muB": 0.0, "shift_of_the_oxide's_bands_eV_by_distance_from_that_interface": {"4 Å": 0.08, "7 Å": 0.05, "10 Å": 0.07, "13 Å": 0.01, "16 Å": 0.01}}, "r²SCAN": {"oxide_edges_nearest_the_defect_in_the_clean_stack_eV": {"valence": -3.83, "conduction": 2.53}, "those_edges_as_the_layer_of_defects_shifts_them_eV": {"valence": -3.76, "conduction": 2.6}, "peaks_that_it_adds_in_that_gap": [{"eV": -3.36, "state": "filled", "states_on_the_near_atoms": 1.7, "mostly_on": ["Si135", "Si150", "O99"]}], "bader_electrons_gained_by_the_electrode": 0.15, "bader_charges": {"Si135": 2.52, "Si150": 2.54}, "their_changes_from_the_clean_stack": {"Si135": -0.85, "Si150": -0.82}, "spin_on_the_near_atoms_muB": 0.0, "shift_of_the_oxide's_bands_eV_by_distance_from_that_interface": {"4 Å": 0.07, "7 Å": 0.05, "10 Å": 0.07, "13 Å": 0.01, "16 Å": 0.01}}}, "run_times": ["search of the defect's forms with the learned potential PET-MAD, 3 runs (209 to 211 atoms): 164 to 202 s each on 16 vCPUs (Intel Xeon).", "relaxation with r²SCAN, 18 runs (210 to 211 atoms): 64 to 747 s each on 16 vCPUs (AMD EPYC, Intel Xeon).", "single point with r²SCAN, 8 runs (209 to 211 atoms): 143 to 896 s each on 32 vCPUs (AMD EPYC, Intel Xeon).", "relaxation with r²SCAN, 7 runs (209 atoms): 325 to 965 s each on 32 vCPUs (AMD EPYC, Intel Xeon).", "relaxations with a learned potential, and not DFT, 3 runs (209 to 211 atoms): 10 to 12 s each on one shared H100.", "single point with HSE06, 5 runs (209 to 211 atoms): 118 to 160 s each on one H200.", "relaxation with HSE06, 4 runs (209 to 210 atoms): 37 to 62 s each on one H200.", "single point with LAK, 4 runs (209 to 211 atoms): 445 to 734 s each on 32 vCPUs (AMD EPYC, Intel Xeon).", "survey of an interstitial's places with the learned potential PET-MAD, 2 runs (211 atoms): 94 to 129 s each on 16 vCPUs (Intel Xeon).", "single point with PBEsol, 3 runs (210 to 211 atoms): 182 to 289 s each on 32 vCPUs (AMD EPYC)."]}